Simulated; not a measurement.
{"formula": "SiSeS", "space_group": "Cmmm", "property": "infrared spectrum", "method": {"name": "r²SCAN+rVV10, from the harmonic vibrations at Γ and the Born charges, with the response to a field in r²SCAN", "program": "dft", "known_error": "In our tests of r²SCAN on 200 measured infrared and Raman lines of 41 crystals, half of the frequencies were within 1.6% and nine in ten within 7%, soft ones worst, but no intensity was compared with a measurement."}, "notes": ["Only a few kinds of bond are examined in naming a mode's motion, so it may also stretch others.", "The lines are at their harmonic, transverse frequencies. Stability away from Γ wasn't calculated. Intensities are areas, averaged over directions and for a mole of the formula as it's written. A relative one has the largest as 100, and is null where symmetry forbids the line. Brackets give the direction of the field that is absorbed. Only the main shares of the kinetic energy are given.", "The remaining notes are on the crystal's structure and ground state.", "The gap in r²SCAN+rVV10 is typically 20 to 30% too narrow, by our tests."], "values": {"infrared_active_lines": 6, "strongest_line_cm-1": 357, "its_intensity_km_per_mol": 450, "total_intensity_km_per_mol": 806, "highest_polar_longitudinal_frequency_cm-1": 606, "lines": [{"frequency_cm-1": 40, "symmetry": "B1g", "relative_intensity": null, "raman_active": true, "kinetic_energy": "Se 80%"}, {"frequency_cm-1": 72, "symmetry": "B3g", "relative_intensity": null, "raman_active": true, "kinetic_energy": "S 100%"}, {"frequency_cm-1": 73, "symmetry": "B2g", "relative_intensity": null, "raman_active": true, "kinetic_energy": "Se 77%, Si 23%"}, {"frequency_cm-1": 129, "symmetry": "B2u (∥ b)", "relative_intensity": 0, "raman_active": false, "kinetic_energy": "Se 43%, S 36%, Si 21%"}, {"frequency_cm-1": 147, "symmetry": "B1u (∥ c)", "relative_intensity": 0, "raman_active": false, "kinetic_energy": "S 76%, Se 22%"}, {"frequency_cm-1": 153, "symmetry": "Ag", "relative_intensity": null, "raman_active": true, "kinetic_energy": "Se 87%"}, {"frequency_cm-1": 178, "symmetry": "B1g", "relative_intensity": null, "raman_active": true, "kinetic_energy": "S 43%, Si 37%, Se 20%"}, {"frequency_cm-1": 294, "symmetry": "B3u (∥ a)", "relative_intensity": 0, "raman_active": false, "kinetic_energy": "S 55%, Se 39%"}, {"frequency_cm-1": 346, "symmetry": "B2g", "relative_intensity": null, "raman_active": true, "kinetic_energy": "Si 77%, Se 23%"}, {"frequency_cm-1": 357, "symmetry": "B1u (∥ c)", "relative_intensity": 100, "raman_active": false, "kinetic_energy": "Si 78%, Se 21%"}, {"frequency_cm-1": 390, "symmetry": "Ag", "relative_intensity": null, "raman_active": true, "kinetic_energy": "S 74%, Si 16%"}, {"frequency_cm-1": 435, "symmetry": "B1g", "relative_intensity": null, "raman_active": true, "kinetic_energy": "Si 55%, S 45%", "motion": "stretches Si–S"}, {"frequency_cm-1": 540, "symmetry": "B3u (∥ a)", "relative_intensity": 66, "raman_active": false, "kinetic_energy": "Si 74%, S 22%", "motion": "stretches Si–S"}, {"frequency_cm-1": 589, "symmetry": "Ag", "relative_intensity": null, "raman_active": true, "kinetic_energy": "Si 74%, S 22%", "motion": "stretches Si–S"}, {"frequency_cm-1": 597, "symmetry": "B2u (∥ b)", "relative_intensity": 13, "raman_active": false, "kinetic_energy": "Si 59%, S 41%", "motion": "stretches Si–S"}]}, "structure": {"cell": {"a": 9.968, "b": 8.499, "c": 3.508}, "sites": [["Si", "4g", 0.139, 0, 0], ["Se", "4h", 0.2869, 0, 0.5], ["S", "4i", 0, 0.1907, 0]], "relaxed_in": "r²SCAN+rVV10", "starting_structure": "a calculated one from the Alexandria database"}, "ground_state": {"method": "r²SCAN+rVV10", "program": "dft", "energy_above_hull_meV_per_atom": 16, "magnetic_order": "none"}, "notes_on_the_results": {"notes": ["By symmetry, the optical modes are 3Ag + 3B1g + 2B2g + B3g, seen in Raman spectra alone; and 2B1u + 2B2u + 2B3u, seen in infrared spectra alone.", "The Born charges, as means over directions and each element's atoms, are 2.23 for Si, −1.23 for Se and −1.00 for S. A line's dipole needn't follow from the mean Born charges, since their principal values run from 1.01 to 3.21 for Si, from −2.60 to −0.19 for Se and from −1.58 to −0.61 for S."]}, "run_times": {"this_property": ["r²SCAN+rVV10 finite-difference Γ-point phonons with their ground state (6 atoms, 96 k-points): 18 s on 16 vCPUs (AMD EPYC).", "r²SCAN DFPT permittivity and Born charges with their ground state (6 atoms, 96 k-points, 324-point k-mesh for the density and further k-points of its own for the field's response): 57 s on 4 vCPUs (AMD EPYC).", "Together these used 8.6 vCPU-minutes."]}}